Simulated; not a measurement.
{"material": "amorphous SiO₂/largely crystalline HfO₂ with an oxide layer of 75% Zr and 25% Na", "family": "dipole layers between amorphous silica and largely crystalline hafnia", "design": {"dopant": "Zr", "codopant": "Na", "share": 25}, "added_cations_1e14_per_cm2": {"Na": 1.81, "Zr": 5.44}, "method": "Learned potentials made this structure. NEP89 quenched the two films, and PET-MAD relaxed them, and then, with every mass set to 25 u, melted the middle of the stack at 5000 K, held it at 3200 K for 4.5 ps, cooled it to 1400 K in 9 ps and then to 100 K, and relaxed it. r²SCAN at 500 eV (PAW, Γ point, dipole correction) then relaxed it for up to 12 steps, towards 0.12 eV/Å. Atoms tagged 0 stayed where the potentials put them, and those tagged 2 moved as one body. The undoped stacks' and crystalline oxides' values were calculated beforehand in the DFT code, with the same PAW files. A threshold shift is the vacuum step of a blank, which is the same stack with a layer of HfO₂, less this stack's.", "check_against_measurements": "This method missed its check: for six elements, differences between mean shifts were 0.32 V off, where 0.25 was allowed and predicting no change gives 0.44. That supports a large change's direction, and not its size. The other quantities are unchecked. No measured shift was compared for Na. No measured shift was compared for Zr.", "limits": "There is no silicon channel, gate metal or fixed charge, and the layer was put at the interface by hand. The potentials have no explicit long-range electrostatics. PET-MAD's energies favour large dipoles more than r²SCAN's do, so it probably exaggerates differences between layers. The slab's free faces can set its gap. The melt's height is fixed by an assumed volume for each oxide, which the added thickness mostly repeats.", "note": "This is one small glass. Its step scatters from glass to glass by 0.6 to 1.2 V, depending on the layer, so only the mean of many is a prediction. A state's shares are as the DFT code divides it among the atoms, and another division would give other shares.", "zero_of_the_shifts": "The blank only adds HfO₂ to HfO₂, which should shift nothing, yet its vacuum step lies 0.26 ± 0.05 V from that of the stack with no layer, for an unknown cause. So the zero of these shifts is unsure by about that much, and those from the blank were mostly more negative than the measured ones.", "threshold_shift_of_all_cells_V": {"mean": -0.462, "standard_error": 0.076, "cells": 128, "mean_from_the_stack_with_no_layer": -0.198}, "r2SCAN": {"vacuum_step_hafnia_less_silica_eV": -1.966, "slab_gap_eV": 3.49, "highest_filled_state_shares": {"Si": 0.06, "O": 0.93, "Hf": 0.0, "Zr": 0.0, "Na": 0.01}, "lowest_empty_state_shares": {"Si": 0.0, "O": 0.4, "Hf": 0.6, "Zr": 0.0, "Na": 0.0}, "threshold_shift_V": 0.574, "largest_force_left_eV_per_angstrom": 0.106, "dopants": {"Na": {"effective_coordination_number": 5.63, "oxygen_bond_angstrom": 2.447, "share_of_its_oxygens_on_Si": 0.58, "share_of_its_oxygens_on_Hf": 0.5}, "Zr": {"effective_coordination_number": 5.77, "oxygen_bond_angstrom": 2.104, "share_of_its_oxygens_on_Si": 0.33, "share_of_its_oxygens_on_Hf": 0.63}}, "Si_O_Si_bridges": 42, "oxygens_on_one_Si": 12, "O_O_bonds": 0}, "structure_from_the_learned_potentials": {"cell_angstrom": [10.5, 10.5, 29.0], "elements": "Si O O O O O O O O O Si Si O Si O O O O O Si O O Si Si Si O O Si O O O O O Si Si Si Si O O O Si O Si O O Si O Si O O O O O O O Si Si O O Si O Si Si O O Si O O O O O Si Hf Hf O Hf Hf O O O Hf O Hf O O O O O O O O O O O Hf Hf O O O O O O O O O O O Hf O O O Hf O Hf Hf O Hf O O Hf O Hf Hf O O Hf O O Hf O O Hf Hf O Hf O O O Hf O Hf O O Hf O Zr Zr Na O Na Zr O O O Zr O O O O O O Zr O Zr O", "tags": "010010000000111110100001100110100011110101010110101010110010011000011110111212122212222222211122112221121221121212111212122211122111212111121221111111111111111111111", "positions_angstrom": [[1.001, 0.464, 6.354], [0.239, 8.994, 10.185], [0.733, 9.462, 5.727], [10.414, 1.648, 6.012], [3.547, 8.66, 14.91], [9.079, 9.995, 8.691], [3.467, 5.588, 7.566], [7.79, 6.24, 5.366], [2.524, 7.428, 5.741], [0.857, 7.606, 7.679], [3.625, 1.691, 6.817], [9.263, 5.832, 5.948], [0.746, 10.396, 12.704], [3.97, 10.212, 14.639], [8.428, 1.195, 12.491], [9.542, 3.6, 11.521], [5.198, 5.106, 14.078], [1.061, 4.887, 7.915], [9.057, 9.169, 13.857], [0.24, 6.236, 8.308], [2.949, 3.075, 7.304], [9.174, 3.035, 8.045], [0.988, 7.881, 6.076], [8.656, 4.996, 11.251], [3.712, 4.488, 13.783], [4.939, 6.402, 5.418], [7.831, 2.153, 5.988], [1.893, 1.053, 12.812], [0.582, 6.437, 9.877], [4.55, 7.909, 7.498], [4.624, 1.945, 10.262], [6.599, 3.22, 8.045], [0.977, 0.293, 7.96], [2.572, 4.368, 8.178], [9.055, 1.994, 11.23], [10.494, 10.404, 9.311], [10.472, 7.531, 10.925], [7.32, 9.111, 10.56], [10.41, 6.859, 5.356], [5.602, 8.028, 12.351], [3.802, 6.824, 6.533], [7.838, 2.259, 10.176], [9.294, 2.764, 6.422], [8.027, 4.82, 9.75], [5.089, 1.95, 6.15], [5.767, 8.577, 10.905], [2.9, 3.937, 9.744], [7.906, 3.385, 9.022], [10.216, 1.142, 10.368], [3.947, 0.714, 8.051], [0.671, 8.638, 14.892], [9.305, 6.053, 7.573], [1.33, 2.082, 13.899], [6.349, 5.993, 7.528], [2.669, 5.742, 13.804], [3.415, 2.87, 10.908], [7.565, 9.588, 9.022], [6.233, 4.165, 5.591], [0.516, 7.835, 12.432], [6.339, 5.727, 5.921], [6.504, 0.295, 8.796], [4.961, 0.578, 9.354], [0.141, 9.094, 13.419], [2.498, 0.951, 5.906], [7.126, 8.416, 8.003], [6.422, 2.822, 6.458], [9.533, 4.225, 5.696], [9.18, 6.558, 11.323], [5.601, 7.274, 9.826], [7.473, 5.002, 12.345], [4.744, 9.766, 10.317], [5.906, 7.376, 8.233], [0.347, 0.288, 18.052], [9.135, 7.986, 19.442], [8.816, 6.624, 17.785], [9.002, 7.026, 23.215], [5.542, 2.694, 19.509], [1.998, 8.281, 21.631], [3.782, 4.176, 19.982], [2.002, 0.306, 21.826], [3.751, 9.693, 22.115], [5.501, 8.281, 21.633], [9.175, 2.606, 16.246], [0.254, 5.877, 23.639], [3.751, 3.07, 23.586], [9.001, 5.554, 21.829], [0.251, 8.316, 23.588], [5.5, 3.03, 21.63], [7.247, 3.069, 23.585], [7.251, 8.319, 23.59], [3.752, 0.63, 23.639], [0.487, 6.876, 19.184], [2.074, 4.49, 18.123], [7.326, 6.874, 19.86], [3.752, 4.442, 22.115], [0.251, 9.691, 22.117], [3.76, 1.66, 19.663], [5.695, 6.654, 17.931], [0.252, 3.068, 23.584], [7.25, 0.629, 23.644], [2.002, 3.031, 21.63], [5.583, 4.143, 18.043], [8.861, 1.342, 17.902], [3.752, 5.879, 23.642], [5.33, 9.327, 17.885], [9.0, 8.281, 21.633], [5.503, 0.305, 21.825], [7.145, 5.284, 14.252], [9.57, 9.134, 17.771], [5.5, 5.556, 21.826], [0.187, 4.149, 19.902], [7.251, 9.692, 22.119], [3.429, 0.597, 15.943], [2.003, 7.026, 23.213], [5.52, 8.059, 19.459], [3.244, 0.33, 13.327], [7.25, 5.437, 18.447], [9.0, 0.305, 21.83], [3.827, 3.817, 12.224], [5.502, 1.776, 23.213], [0.272, 1.622, 19.598], [9.001, 1.777, 23.215], [5.501, 7.026, 23.215], [7.25, 5.88, 23.639], [3.792, 9.445, 19.959], [1.998, 8.203, 19.556], [7.357, 9.364, 19.616], [0.252, 0.629, 23.64], [2.002, 1.778, 23.213], [7.299, 4.153, 20.013], [0.401, 6.572, 16.252], [1.995, 2.962, 19.517], [7.25, 4.442, 22.114], [0.235, 9.368, 20.011], [0.252, 4.442, 22.114], [3.663, 6.944, 19.505], [7.883, 1.405, 15.323], [2.095, 1.687, 17.839], [0.164, 5.266, 17.768], [2.004, 5.556, 21.823], [8.97, 2.676, 19.593], [3.747, 8.32, 23.585], [9.0, 3.031, 21.631], [3.94, 5.419, 18.211], [5.577, 1.344, 17.848], [1.933, 2.32, 15.772], [7.146, 0.051, 17.897], [5.642, 8.024, 15.872], [0.428, 3.696, 16.305], [5.226, 5.863, 11.634], [2.214, 7.132, 15.176], [3.368, 3.49, 14.998], [7.774, 6.918, 15.13], [7.236, 1.607, 19.77], [9.208, 8.064, 15.937], [7.617, 9.429, 16.191], [2.26, 1.832, 11.422], [2.004, 9.511, 18.009], [3.217, 6.462, 16.68], [5.574, 10.336, 14.408], [8.879, 3.978, 17.931], [3.777, 0.274, 18.139], [0.189, 1.072, 16.189], [7.528, 0.089, 14.034], [8.094, 4.024, 15.312]]}, "structure_after_r2SCAN": {"cell_angstrom": [10.5, 10.5, 29.0], "elements": "Si O O O O O O O O O Si Si O Si O O O O O Si O O Si Si Si O O Si O O O O O Si Si Si Si O O O Si O Si O O Si O Si O O O O O O O Si Si O O Si O Si Si O O Si O O O O O Si Hf Hf O Hf Hf O O O Hf O Hf O O O O O O O O O O O Hf Hf O O O O O O O O O O O Hf O O O Hf O Hf Hf O Hf O O Hf O Hf Hf O O Hf O O Hf O O Hf Hf O Hf O O O Hf O Hf O O Hf O Zr Zr Na O Na Zr O O O Zr O O O O O O Zr O Zr O", "tags": "010010000000111110100001100110100011110101010110101010110010011000011110111212122212222222211122112221121221121212111212122211122111212111121221111111111111111111111", "positions_angstrom": [[1.001, 0.464, 6.354], [0.271, 9.016, 10.147], [0.733, 9.462, 5.727], [10.414, 1.648, 6.012], [3.883, 8.789, 14.568], [9.079, 9.995, 8.691], [3.467, 5.588, 7.566], [7.79, 6.24, 5.366], [2.524, 7.428, 5.741], [0.857, 7.606, 7.679], [3.625, 1.691, 6.817], [9.263, 5.832, 5.948], [1.111, 10.413, 12.463], [4.337, 10.314, 14.303], [8.753, 1.37, 12.555], [9.73, 3.708, 11.367], [5.532, 5.148, 13.949], [1.061, 4.887, 7.915], [9.403, 9.205, 13.585], [0.24, 6.236, 8.308], [2.949, 3.075, 7.304], [9.174, 3.035, 8.045], [0.988, 7.881, 6.076], [8.799, 5.068, 11.116], [4.06, 4.544, 13.596], [4.939, 6.402, 5.418], [7.831, 2.153, 5.988], [2.182, 1.124, 12.565], [0.689, 6.423, 9.849], [4.55, 7.909, 7.498], [4.802, 2.009, 10.15], [6.599, 3.22, 8.045], [0.977, 0.293, 7.96], [2.572, 4.368, 8.178], [9.222, 2.104, 11.185], [10.505, 10.417, 9.279], [10.612, 7.548, 10.86], [7.312, 9.133, 10.564], [10.41, 6.859, 5.356], [5.596, 8.021, 12.334], [3.802, 6.824, 6.533], [7.903, 2.312, 10.235], [9.294, 2.764, 6.422], [8.082, 4.86, 9.667], [5.089, 1.95, 6.15], [5.758, 8.603, 10.904], [3.022, 4.033, 9.712], [7.906, 3.385, 9.022], [10.29, 1.18, 10.309], [3.947, 0.714, 8.051], [1.045, 8.748, 14.666], [9.305, 6.053, 7.573], [1.633, 2.177, 13.629], [6.349, 5.993, 7.528], [3.023, 5.788, 13.514], [3.615, 2.941, 10.778], [7.565, 9.588, 9.022], [6.233, 4.165, 5.591], [0.82, 7.81, 12.299], [6.339, 5.727, 5.921], [6.504, 0.295, 8.796], [4.982, 0.581, 9.327], [0.486, 9.145, 13.196], [2.498, 0.951, 5.906], [7.126, 8.416, 8.003], [6.422, 2.822, 6.458], [9.533, 4.225, 5.696], [9.284, 6.64, 11.255], [5.602, 7.303, 9.82], [7.606, 5.039, 12.185], [4.74, 9.799, 10.321], [5.906, 7.376, 8.233], [0.843, 0.372, 17.767], [9.635, 8.14, 19.057], [9.36, 6.72, 17.465], [9.548, 7.185, 22.808], [6.032, 2.864, 19.095], [2.544, 8.44, 21.224], [4.343, 4.335, 19.578], [2.547, 0.465, 21.418], [4.297, 9.852, 21.707], [6.046, 8.44, 21.226], [9.658, 2.648, 15.936], [0.8, 6.036, 23.231], [4.297, 3.229, 23.178], [9.547, 5.713, 21.422], [0.797, 8.475, 23.18], [6.045, 3.189, 21.222], [7.793, 3.228, 23.178], [7.796, 8.478, 23.183], [4.298, 0.789, 23.232], [1.031, 7.018, 18.794], [2.612, 4.612, 17.755], [7.834, 7.018, 19.488], [4.297, 4.6, 21.707], [0.797, 9.85, 21.71], [4.253, 1.819, 19.296], [6.217, 6.822, 17.543], [0.798, 3.227, 23.176], [7.796, 0.788, 23.237], [2.547, 3.19, 21.222], [6.114, 4.305, 17.604], [9.443, 1.402, 17.664], [4.298, 6.038, 23.234], [5.843, 9.505, 17.474], [9.546, 8.44, 21.226], [6.049, 0.464, 21.418], [7.489, 5.216, 14.097], [10.075, 9.215, 17.361], [6.046, 5.714, 21.419], [0.682, 4.311, 19.478], [7.796, 9.851, 21.712], [3.871, 0.698, 15.62], [2.548, 7.185, 22.806], [6.074, 8.244, 19.043], [3.601, 0.493, 13.03], [7.756, 5.593, 18.072], [9.546, 0.464, 21.423], [4.143, 3.813, 12.087], [6.048, 1.936, 22.806], [0.808, 1.777, 19.298], [9.547, 1.936, 22.807], [6.046, 7.186, 22.808], [7.795, 6.039, 23.232], [4.334, 9.601, 19.563], [2.537, 8.303, 19.155], [7.902, 9.51, 19.181], [0.798, 0.788, 23.232], [2.548, 1.937, 22.805], [7.817, 4.305, 19.619], [0.867, 6.596, 15.883], [2.518, 3.079, 19.13], [7.795, 4.601, 21.707], [0.754, 9.528, 19.601], [0.798, 4.601, 21.706], [4.199, 7.094, 19.102], [8.078, 1.371, 15.514], [2.544, 1.747, 17.514], [0.673, 5.334, 17.442], [2.55, 5.715, 21.415], [9.472, 2.799, 19.217], [4.293, 8.479, 23.177], [9.546, 3.19, 21.223], [4.461, 5.573, 17.808], [6.006, 1.527, 17.457], [2.352, 2.338, 15.476], [7.606, 0.28, 17.395], [6.003, 8.05, 15.396], [0.902, 3.73, 16.055], [5.487, 5.858, 11.519], [2.612, 7.226, 14.833], [3.748, 3.561, 14.817], [8.219, 6.806, 14.946], [7.704, 1.77, 19.347], [9.662, 8.057, 15.643], [8.022, 9.391, 15.81], [2.431, 1.902, 11.171], [2.524, 9.599, 17.628], [3.706, 6.608, 16.299], [5.946, 10.422, 14.079], [9.326, 4.069, 17.521], [4.272, 0.396, 17.782], [0.607, 1.1, 15.847], [7.907, 0.14, 13.995], [8.632, 3.857, 14.773]]}, "run_times": ["melt and quench of 2 cells with the learned potential PET-MAD, 64 runs (165 atoms): 2,110 to 6,546 s each on 4 vCPUs (AMD EPYC, Intel Xeon).", "r²SCAN relaxation, 128 runs (165 atoms): 109 to 1,124 s each on 16 vCPUs (AMD EPYC, Intel Xeon).", "HSE06 single point, 4 runs (165 atoms): 453 to 757 s each on 16 vCPUs (AMD EPYC)."]}